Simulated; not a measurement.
{"material": "amorphous SiO₂/largely crystalline HfO₂ with an oxide layer of 50% Mo and 50% Ti", "family": "dipole layers between amorphous silica and largely crystalline hafnia", "design": {"dopant": "Mo", "codopant": "Ti", "share": 50}, "added_cations_1e14_per_cm2": {"Mo": 3.63, "Ti": 3.63}, "method": "Learned potentials made this structure. NEP89 quenched the two films, and PET-MAD relaxed them, and then, with every mass set to 25 u, melted the middle of the stack at 5000 K, held it at 3200 K for 4.5 ps, cooled it to 1400 K in 9 ps and then to 100 K, and relaxed it. r²SCAN at 500 eV (PAW, Γ point, dipole correction) then relaxed it for up to 12 steps, towards 0.12 eV/Å. Atoms tagged 0 stayed where the potentials put them, and those tagged 2 moved as one body. The undoped stacks' and crystalline oxides' values were calculated beforehand in the DFT code, with the same PAW files. A threshold shift is the vacuum step of a blank, which is the same stack with a layer of HfO₂, less this stack's.", "check_against_measurements": "This method missed its check: for six elements, differences between mean shifts were 0.32 V off, where 0.25 was allowed and predicting no change gives 0.44. That supports a large change's direction, and not its size. The other quantities are unchecked. No measured shift was compared for Mo. Measured with Ti alone, in other stacks: about +0.25 V for 1 nm of its oxide (Maeng et al., Applied Physics Letters 96, 082905, 2010).", "limits": "There is no silicon channel, gate metal or fixed charge, and the layer was put at the interface by hand. The potentials have no explicit long-range electrostatics. PET-MAD's energies favour large dipoles more than r²SCAN's do, so it probably exaggerates differences between layers. The slab's free faces can set its gap. The melt's height is fixed by an assumed volume for each oxide, which the added thickness mostly repeats.", "note": "This is one small glass. Its step scatters from glass to glass by 0.6 to 1.2 V, depending on the layer, so only the mean of many is a prediction. A state's shares are as the DFT code divides it among the atoms, and another division would give other shares.", "zero_of_the_shifts": "The blank only adds HfO₂ to HfO₂, which should shift nothing, yet its vacuum step lies 0.26 ± 0.05 V from that of the stack with no layer, for an unknown cause. So the zero of these shifts is unsure by about that much, and those from the blank were mostly more negative than the measured ones.", "threshold_shift_of_all_cells_V": {"mean": -0.268, "standard_error": 0.067, "cells": 127, "mean_from_the_stack_with_no_layer": -0.002}, "r2SCAN": {"vacuum_step_hafnia_less_silica_eV": -1.322, "slab_gap_eV": 2.921, "highest_filled_state_shares": {"Si": 0.0, "O": 0.95, "Hf": 0.04, "Mo": 0.0, "Ti": 0.0}, "lowest_empty_state_shares": {"Si": 0.0, "O": 0.26, "Hf": 0.03, "Mo": 0.23, "Ti": 0.48}, "threshold_shift_V": -0.461, "largest_force_left_eV_per_angstrom": 0.351, "dopants": {"Mo": {"effective_coordination_number": 3.84, "oxygen_bond_angstrom": 1.78, "share_of_its_oxygens_on_Si": 0.25, "share_of_its_oxygens_on_Hf": 0.31}, "Ti": {"effective_coordination_number": 4.86, "oxygen_bond_angstrom": 1.91, "share_of_its_oxygens_on_Si": 0.26, "share_of_its_oxygens_on_Hf": 0.58}}, "Si_O_Si_bridges": 42, "oxygens_on_one_Si": 12, "O_O_bonds": 0}, "structure_from_the_learned_potentials": {"cell_angstrom": [10.5, 10.5, 30.0], "elements": "Si Si Si O O Si O Si O O O O O Si O Si O Si O O O Si O O Si O O O O O Si Si Si O Si Si O Si O O O O Si O Si O O O O O Si Si O O O Si Si O O O Si O O Si O O O O O O O O O O Hf O Hf Hf Hf O O Hf O O O O O O Hf Hf O Hf Hf O O Hf Hf O O Hf Hf Hf O O O Hf O Hf O Hf Hf O O O O O Hf O O Hf O O O O O O O O O O Hf O O O O O Hf O O Hf O O O Hf O Mo O O O Ti O O Mo Ti Ti Mo O O O O O O O O O Ti O O Mo O O O", "tags": "0111111110000101010111011111001000110011111001111100000000010000100101112111222211211221122121221212212121112212111211221111212112112221212222211111111111111111111111111111", "positions_angstrom": [[6.223, 4.49, 6.673], [5.831, 4.313, 9.705], [8.252, 2.901, 10.826], [2.736, 2.574, 12.211], [6.722, 9.276, 15.881], [0.921, 5.656, 10.924], [1.026, 4.882, 9.506], [9.328, 6.954, 12.489], [9.886, 6.012, 11.296], [4.187, 0.811, 6.023], [7.568, 8.087, 6.125], [6.368, 3.982, 8.201], [7.666, 4.291, 5.926], [2.143, 3.145, 16.076], [9.73, 7.758, 7.606], [4.177, 2.347, 11.489], [4.166, 2.169, 8.217], [9.287, 2.508, 13.734], [9.373, 4.705, 7.86], [8.73, 1.086, 14.396], [0.014, 8.043, 12.885], [5.611, 9.408, 14.63], [4.89, 8.663, 6.478], [4.134, 8.837, 14.818], [6.729, 8.582, 11.804], [5.19, 5.774, 9.568], [3.625, 7.865, 9.289], [5.528, 7.789, 11.09], [3.679, 10.112, 8.316], [10.27, 10.38, 7.333], [7.413, 0.068, 9.562], [9.988, 9.17, 8.347], [6.169, 7.696, 6.934], [6.127, 0.39, 8.498], [5.165, 7.369, 9.588], [1.639, 3.469, 13.051], [9.416, 6.224, 5.576], [9.2, 7.764, 6.071], [9.659, 3.338, 10.175], [1.516, 4.828, 12.179], [1.51, 10.363, 13.823], [8.097, 7.748, 11.829], [2.18, 8.371, 9.906], [8.571, 9.499, 9.024], [10.389, 3.931, 8.872], [6.302, 8.822, 13.318], [7.899, 1.546, 10.004], [7.149, 4.07, 10.61], [1.67, 7.042, 10.666], [6.887, 9.938, 10.953], [9.216, 4.729, 6.23], [3.746, 9.859, 6.696], [6.428, 7.874, 8.557], [5.076, 3.48, 6.068], [2.205, 9.547, 6.156], [0.645, 10.102, 6.0], [0.906, 2.618, 6.331], [0.977, 9.071, 8.967], [0.717, 1.18, 5.528], [4.642, 3.526, 10.496], [3.995, 2.358, 6.597], [5.842, 6.102, 6.635], [2.51, 2.918, 6.205], [4.596, 0.791, 8.979], [4.297, 0.998, 10.558], [0.59, 2.769, 7.951], [10.373, 3.712, 5.654], [2.316, 9.412, 11.176], [10.183, 8.895, 5.305], [10.249, 0.12, 11.722], [5.169, 2.194, 12.774], [1.994, 3.874, 14.593], [9.863, 4.676, 22.873], [4.67, 0.757, 21.041], [9.517, 2.625, 17.078], [0.269, 5.347, 16.579], [1.114, 0.541, 23.166], [6.363, 8.45, 24.263], [2.859, 3.203, 24.265], [6.363, 9.923, 22.874], [4.718, 6.247, 21.1], [9.969, 2.222, 20.563], [6.363, 1.951, 22.68], [1.088, 5.919, 20.962], [8.329, 0.8, 21.025], [4.611, 1.906, 24.638], [1.113, 1.911, 24.638], [4.414, 3.3, 20.882], [6.208, 2.416, 20.654], [9.863, 3.205, 24.265], [2.864, 9.926, 22.879], [9.773, 7.487, 20.539], [6.36, 3.202, 24.265], [8.281, 4.293, 17.252], [1.113, 7.159, 24.639], [9.866, 8.454, 24.267], [2.909, 1.963, 20.595], [2.863, 1.954, 22.68], [1.667, 6.657, 18.504], [4.613, 0.54, 23.165], [4.611, 5.788, 23.158], [8.141, 10.225, 19.347], [6.366, 7.2, 22.676], [9.725, 7.598, 16.311], [8.109, 1.907, 24.636], [0.986, 9.954, 19.21], [6.578, 2.516, 15.552], [8.859, 5.602, 15.696], [8.114, 7.157, 24.632], [1.112, 5.793, 23.162], [4.769, 10.304, 19.11], [1.109, 4.354, 24.692], [8.149, 3.315, 20.61], [1.351, 3.315, 20.388], [1.01, 0.809, 21.047], [4.612, 4.348, 24.686], [8.082, 4.842, 19.238], [8.035, 6.095, 21.006], [9.869, 1.956, 22.682], [2.864, 8.452, 24.265], [8.002, 8.66, 20.779], [4.875, 4.61, 17.108], [2.03, 7.285, 15.623], [6.812, 6.526, 18.774], [8.111, 4.349, 24.688], [4.37, 8.499, 20.056], [9.865, 9.926, 22.878], [9.968, 0.972, 18.932], [2.778, 0.315, 19.328], [6.362, 4.673, 22.873], [2.918, 7.049, 20.493], [9.817, 6.021, 19.14], [4.614, 7.155, 24.632], [2.862, 7.203, 22.678], [9.874, 7.205, 22.679], [1.232, 8.459, 20.531], [8.112, 5.788, 23.161], [10.016, 3.572, 18.862], [2.86, 4.676, 22.876], [8.113, 0.538, 23.165], [4.615, 9.596, 24.69], [8.112, 9.598, 24.691], [1.115, 9.602, 24.695], [6.311, 7.488, 20.506], [0.82, 2.233, 16.361], [0.914, 9.613, 12.43], [1.635, 8.972, 17.484], [8.985, 6.09, 13.787], [6.442, 1.021, 19.205], [6.374, 7.635, 17.245], [4.196, 10.112, 17.21], [3.566, 2.286, 15.661], [4.315, 4.048, 18.592], [3.393, 8.709, 16.502], [7.371, 0.716, 15.55], [5.047, 2.65, 14.605], [2.358, 3.967, 17.464], [9.172, 3.515, 15.034], [4.943, 4.297, 14.34], [0.29, 2.581, 13.142], [9.695, 8.887, 18.993], [6.14, 3.988, 19.244], [7.167, 6.555, 16.094], [8.222, 1.02, 17.127], [4.017, 2.281, 18.607], [1.024, 4.887, 19.272], [8.342, 2.76, 12.44], [4.583, 7.485, 17.171], [0.838, 7.082, 16.864], [5.668, 0.522, 14.588], [3.123, 5.173, 19.492], [6.512, 9.035, 18.709]]}, "structure_after_r2SCAN": {"cell_angstrom": [10.5, 10.5, 30.0], "elements": "Si Si Si O O Si O Si O O O O O Si O Si O Si O O O Si O O Si O O O O O Si Si Si O Si Si O Si O O O O Si O Si O O O O O Si Si O O O Si Si O O O Si O O Si O O O O O O O O O O Hf O Hf Hf Hf O O Hf O O O O O O Hf Hf O Hf Hf O O Hf Hf O O Hf Hf Hf O O O Hf O Hf O Hf Hf O O O O O Hf O O Hf O O O O O O O O O O Hf O O O O O Hf O O Hf O O O Hf O Mo O O O Ti O O Mo Ti Ti Mo O O O O O O O O O Ti O O Mo O O O", "tags": "0111111110000101010111011111001000110011111001111100000000010000100101112111222211211221122121221212212121112212111211221111212112112221212222211111111111111111111111111111", "positions_angstrom": [[6.223, 4.49, 6.673], [5.921, 4.343, 9.718], [8.308, 2.901, 10.792], [2.739, 2.592, 11.965], [7.053, 9.34, 15.726], [0.996, 5.682, 10.794], [1.092, 4.873, 9.403], [9.308, 6.987, 12.183], [9.942, 6.014, 11.066], [4.187, 0.811, 6.023], [7.568, 8.087, 6.125], [6.368, 3.982, 8.201], [7.666, 4.291, 5.926], [2.398, 3.266, 15.864], [9.73, 7.758, 7.606], [4.237, 2.333, 11.447], [4.166, 2.169, 8.217], [9.446, 2.532, 13.608], [9.373, 4.705, 7.86], [9.065, 1.092, 14.318], [-0.124, 8.192, 12.53], [5.968, 9.499, 14.448], [4.89, 8.663, 6.478], [4.441, 9.101, 14.634], [6.772, 8.571, 11.661], [5.277, 5.804, 9.67], [3.624, 7.817, 9.147], [5.402, 7.989, 11.036], [3.679, 10.112, 8.316], [10.27, 10.38, 7.333], [7.431, 0.101, 9.534], [9.988, 9.17, 8.347], [6.169, 7.696, 6.934], [6.127, 0.39, 8.498], [5.153, 7.393, 9.564], [1.766, 3.522, 12.87], [9.416, 6.224, 5.576], [9.2, 7.764, 6.071], [9.737, 3.331, 10.2], [1.595, 4.912, 12.075], [1.448, 10.421, 13.666], [8.018, 7.586, 11.432], [2.232, 8.385, 9.83], [8.571, 9.499, 9.024], [10.389, 3.931, 8.872], [6.644, 8.698, 13.248], [7.916, 1.597, 9.917], [7.258, 4.115, 10.593], [1.75, 7.068, 10.612], [6.969, 10.006, 10.961], [9.216, 4.729, 6.23], [3.746, 9.859, 6.696], [6.428, 7.874, 8.557], [5.076, 3.48, 6.068], [2.205, 9.547, 6.156], [0.645, 10.102, 6.0], [0.906, 2.618, 6.331], [0.977, 9.071, 8.967], [0.717, 1.18, 5.528], [4.78, 3.495, 10.487], [3.995, 2.358, 6.597], [5.842, 6.102, 6.635], [2.51, 2.918, 6.205], [4.596, 0.791, 8.979], [4.363, 0.969, 10.56], [0.59, 2.769, 7.951], [10.373, 3.712, 5.654], [2.396, 9.444, 11.076], [10.183, 8.895, 5.305], [10.378, 0.316, 11.481], [5.096, 2.193, 12.812], [2.304, 3.905, 14.357], [10.488, 4.84, 22.632], [5.269, 0.924, 20.801], [9.85, 2.715, 16.83], [0.675, 5.54, 15.906], [1.739, 0.705, 22.926], [6.988, 8.614, 24.022], [3.484, 3.367, 24.025], [6.988, 10.088, 22.633], [5.35, 6.329, 20.832], [10.571, 2.375, 20.315], [6.988, 2.115, 22.44], [1.677, 6.162, 20.742], [8.853, 0.974, 20.778], [5.236, 2.07, 24.398], [1.738, 2.076, 24.398], [5.089, 3.447, 20.64], [6.896, 2.487, 20.426], [10.488, 3.369, 24.025], [3.489, 10.09, 22.639], [10.475, 7.578, 20.291], [6.985, 3.366, 24.024], [8.765, 4.496, 17.052], [1.738, 7.324, 24.398], [10.491, 8.618, 24.027], [3.501, 2.146, 20.35], [3.488, 2.118, 22.439], [2.106, 6.78, 17.981], [5.238, 0.704, 22.924], [5.236, 5.952, 22.918], [8.737, 10.316, 19.118], [6.991, 7.364, 22.436], [9.935, 7.679, 16.199], [8.734, 2.071, 24.396], [1.584, 10.139, 18.964], [6.851, 2.36, 15.739], [9.117, 5.76, 15.445], [8.739, 7.321, 24.391], [1.737, 5.957, 22.922], [5.348, 10.374, 18.931], [1.734, 4.518, 24.451], [8.779, 3.482, 20.44], [1.917, 3.479, 20.077], [1.635, 0.993, 20.816], [5.236, 4.512, 24.446], [8.701, 4.991, 19.053], [8.678, 6.253, 20.759], [10.494, 2.12, 22.441], [3.489, 8.616, 24.025], [8.621, 8.794, 20.555], [5.266, 4.886, 17.029], [2.283, 7.692, 15.255], [7.305, 6.596, 18.571], [8.736, 4.513, 24.447], [4.993, 8.634, 19.925], [10.49, 10.09, 22.638], [10.533, 1.08, 18.745], [3.4, 0.517, 19.104], [6.987, 4.837, 22.633], [3.506, 7.185, 20.328], [10.439, 6.105, 18.865], [5.239, 7.319, 24.391], [3.487, 7.367, 22.438], [10.499, 7.37, 22.439], [1.921, 8.622, 20.236], [8.737, 5.952, 22.92], [10.502, 3.653, 18.568], [3.485, 4.84, 22.636], [8.738, 0.702, 22.925], [5.24, 9.76, 24.45], [8.736, 9.762, 24.45], [1.74, 9.766, 24.455], [6.939, 7.638, 20.287], [1.132, 2.288, 16.116], [0.922, 9.716, 12.228], [2.151, 9.286, 17.235], [9.044, 6.167, 13.527], [6.986, 1.12, 18.958], [6.738, 7.703, 17.067], [4.757, 10.292, 17.02], [3.865, 2.459, 15.627], [5.013, 4.317, 18.593], [3.791, 8.948, 16.358], [7.754, 0.682, 15.504], [5.404, 2.606, 14.622], [2.407, 4.19, 17.208], [9.354, 3.574, 14.872], [5.64, 4.235, 14.338], [0.419, 2.661, 12.996], [10.326, 9.006, 18.81], [6.828, 4.018, 18.983], [7.38, 6.629, 15.843], [8.734, 0.994, 17.02], [4.321, 2.716, 18.353], [1.619, 4.945, 18.8], [8.386, 2.703, 12.399], [4.938, 7.656, 17.054], [1.163, 7.179, 16.462], [6.182, 0.598, 14.29], [3.616, 5.387, 19.246], [7.092, 9.112, 18.496]]}, "run_times": ["melt and quench of 2 cells with the learned potential PET-MAD, 64 runs (172 atoms): 2,129 to 6,232 s each on 4 vCPUs (AMD EPYC, Intel Xeon).", "r²SCAN relaxation, 128 runs (172 atoms): 163 to 1,168 s each on 16 vCPUs (AMD EPYC, Intel Xeon).", "HSE06 single point, 4 runs (172 atoms): 788 to 1,011 s each on 16 vCPUs (AMD EPYC)."]}